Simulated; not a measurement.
{"formula": "HfTi4Ru5", "space_group": "P4/mmm", "property": "plasma frequency and Fermi velocity", "method": {"name": "r²SCAN", "program": "The DFT code and BoltzTraP2 26.3.1", "known_error": "In our tests on 28 metals, its plasma frequencies missed the measured ones by 13% in the median and were mostly too high, most of all in the magnets Fe and FeSn, at 1.7 and 2.6 times the measured."}, "notes": ["BoltzTraP2 interpolated the bands from 2240 irreducible k-points. The sums over the Fermi surface are at 300 K, without spin–orbit coupling. The plasma frequency is Drude's, unscreened. All electrons are taken to have one mean free path λ, which isn't calculated. Correlations that make electrons heavier are left out."], "structure": {"cell": {"a": 3.099, "c": 15.523}, "sites": [["Hf", "1a", 0, 0, 0], ["Ti", "2g", 0, 0, 0.2054], ["Ti", "2g", 0, 0, 0.4018], ["Ru", "1d", 0.5, 0.5, 0.5], ["Ru", "2h", 0.5, 0.5, 0.1078], ["Ru", "2h", 0.5, 0.5, 0.3036]], "relaxed_in": "r²SCAN", "starting_structure": "a calculated one from the Alexandria database"}, "values": {"plasma_frequency_eV": 4.25, "rms_fermi_velocity_1e5_m_per_s": 6.85, "resistivity_times_mean_free_path_1e-16_ohm_m2": 19.3, "lowest_plasma_frequency_eV": 3.98, "highest_plasma_frequency_eV": 4.38, "resistivity_times_mean_free_path_along_best_axis_1e-16_ohm_m2": 18.4, "resistivity_times_mean_free_path_along_worst_axis_1e-16_ohm_m2": 21.5}, "ground_state": {"method": "r²SCAN", "program": "dft", "energy_above_hull_meV_per_atom": 20, "magnetic_order": "none"}, "notes_on_the_results": {"notes": ["The plasma frequency is 4.38 eV in the ab plane and 3.98 along c, with a root mean square of 4.25. On their own k-mesh, these sums have 0.22 states per eV and atom at the Fermi level.", "The resistivity times λ is 18.4 × 10⁻¹⁶ Ω m² in the ab plane and 21.5 along c, with a harmonic mean of 19.3."]}, "run_times": {"this_property": ["r²SCAN single point with band energies (10 atoms, 324 k-points, bands at 63 k-points): 18 s on 4 vCPUs (AMD EPYC).", "r²SCAN single point with band energies, 9 runs (10 atoms, 324 k-points): from 9 s (bands at 144 k-points) to 23 s (bands at 1,120 k-points) on 16 vCPUs (AMD EPYC), summing to 2.5 min.", "BoltzTraP2, band interpolation and Boltzmann transport, 5 runs (10 atoms): from 11 s (7 bands, 63 irreducible k-points) to 64 s (9 bands, 2,240 irreducible k-points) on 4 vCPUs (AMD EPYC), summing to 2.1 min.", "Together these used 49 vCPU-minutes."]}}